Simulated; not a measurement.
{"formula": "Ca3Cu4Zn2", "space_group": "C2/m", "property": "relaxed structure and formation energy", "method": {"name": "r²SCAN", "program": "dft", "known_error": "On alloys and other crystals with few anions or none in our tests, it missed measured formation enthalpies by 0.05 eV per atom and volumes by 1.5% on average. Its competing phases and elements may have used any of our builds. Put on one zero, their energies agreed within 0.13 meV per atom in nine of ten, but about one magnetic run in fifty ended in another state."}, "notes": ["A learned potential took the relaxation's first steps, and DFT finished it. No distortion of lower symmetry was looked for, except any that an order of spins or orbitals brings, so the crystal may be unstable against one.", "The hull is built from a list of measured and predicted phases of these elements, in the same method. Most of those were relaxed by a learned potential and then loosely by DFT, which in a few left the potential's cell as it was.", "In our tests the cohesive energies of 22 transition metals missed by 0.4 eV per atom on average, and a compound carries its elements' errors in proportion.", "The states at the Fermi level are averaged over about 0.1 eV.", "A label such as Ca1 counts that element's sites, in the structure's order.", "The formation energy is relative to fcc Ca, fcc Cu and hcp Zn.", "Our list of phases has no other structure of this formula, so none was compared."], "values": {"formation_energy_eV_per_atom": -0.189, "energy_above_hull_meV_per_atom": 0, "cohesive_energy_eV_per_atom": 2.94, "band_gap_eV": 0.0, "states_at_fermi_level_per_eV_per_atom": 0.5, "unenhanced_sommerfeld_coefficient_mJ_per_K2_per_mol_of_atoms": 1.17, "density_g_per_cm3": 4.74, "volume_Å3_per_atom": 19.67, "magnetic_order": "none", "dimensions_of_bonding": 3, "is_polar": false, "nearest_neighbours_Å": {"Cu–Zn": 2.46, "Ca–Cu": 2.86}, "neighbours": {"Ca1": "8 Cu (2 at 2.86, 4 at 3.25 and 2 at 3.31 Å, the nearest two 180° apart), 6 Zn (2 at 3.40 and 4 at 3.60 Å) and 4 Ca at 3.79 Å", "Ca2": "6 Cu at 2.98 to 3.08 Å, 4 Zn (1 at 3.15, 1 at 3.20 and 2 at 3.36 Å) and 5 Ca (1 at 3.51, 2 at 3.63 and 2 at 3.79 Å)", "Cu1": "2 Zn at 2.52 Å, 2 Cu at 2.58 and 2.59 Å and 6 Ca at 3.01 to 3.31 Å", "Cu2": "3 Zn (2 at 2.46 and 1 at 2.48 Å), 3 Cu (2 at 2.55 and 1 at 2.59 Å) and 4 Ca (1 at 2.86, 1 at 2.98 and 2 at 3.25 Å)", "Zn": "5 Cu (2 at 2.46, 1 at 2.48 and 2 at 2.52 Å) and 7 Ca at 3.15 to 3.60 Å [distorted icosahedron]"}, "lowest_mixture_of_other_formulas": [{"formula": "Ca3Cu3Zn", "space_group": "Cmcm", "share_of_atoms": 0.491, "formation_energy_eV_per_atom": -0.159, "structure_is_by_analogy": true}, {"formula": "CaCu5", "space_group": "P6/mmm", "share_of_atoms": 0.281, "formation_energy_eV_per_atom": -0.115, "structure_is_from": "the Materials Project"}, {"formula": "CaZn2", "space_group": "Imma", "share_of_atoms": 0.228, "formation_energy_eV_per_atom": -0.318, "structure_is_from": "the Materials Project"}], "energy_above_that_mixture_meV_per_atom": -6}, "structure": {"cell": {"a": 10.313, "b": 4.248, "c": 8.266, "beta": 102.03}, "sites": [["Ca", "2a", 0, 0, 0], ["Ca", "4i", 0.3777, 0, 0.6197], ["Cu", "4i", 0.087, 0, 0.6368], ["Cu", "4i", 0.2561, 0, 0.917], ["Zn", "4i", 0.3165, 0, 0.2237]], "relaxed_in": "r²SCAN", "before_relaxation": {"source": "a calculated one from the Open Quantum Materials Database", "space_group": "C2/m", "cell": {"a": 10.378, "b": 4.25, "c": 8.342, "beta": 101.2}, "sites": [["Ca", "2a", 0, 0, 0], ["Ca", "4i", 0.3768, 0, 0.6198], ["Cu", "4i", 0.0858, 0, 0.6353], ["Cu", "4i", 0.2585, 0, 0.9178], ["Zn", "4i", 0.3171, 0, 0.2254]]}}, "notes_on_the_results": {"notes": ["The relaxed crystal is itself among the listed phases, one from OQMD.", "No lower state came from starting with parallel spins."]}, "run_times": {"relaxation_and_ground_state": ["The learned potential PET-MAD, first guess at the structure, which DFT may not use (9 atoms): 14 s on 4 vCPUs (Intel Xeon).", "r²SCAN single point, 2 runs (9 atoms): 11 s (200 k-points, light settings) and 15 s (60 k-points, spin-polarised) on 4 vCPUs (AMD EPYC).", "r²SCAN single point, 3 runs (9 atoms): from 9 s to 12 s (both of those: 200 k-points, spin-polarised, light settings) on 16 vCPUs (AMD EPYC), summing to 32 s.", "r²SCAN relaxation (9 atoms, 240 k-points, 4 steps): 11 s on 16 vCPUs (AMD EPYC).", "r²SCAN single point with band energies (9 atoms, 240 k-points, bands at 369 k-points): 24 s on 16 vCPUs (AMD EPYC).", "Together these used 21 vCPU-minutes."]}}